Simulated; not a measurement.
{"formula": "FeAs3O9", "space_group": "Cc", "property": "band gap", "method": {"name": "HSE06, without phonons or spin–orbit coupling", "program": "dft", "known_error": "In our tests on 44 magnetic insulators of 3d metals, HSE06 missed the measured gap, mostly an edge of absorption, by 0.7 eV on average, and was usually too wide."}, "notes": ["Excitations within a partly filled d shell can absorb light far below this gap.", "Coordinates of k are in the reciprocal axes of the conventional cell.", "The remaining notes are on the crystal's structure and ground state.", "r²SCAN+U can choose the wrong magnetic order, or give one to a crystal that really has none."], "values": {"band_gap_eV": 4.19, "gap_type": "indirect", "valence_top_at": "Γ", "conduction_bottom_at": "zone-boundary point k = (0.5, 0.5, 0)", "least_direct_gap_eV": 4.24, "least_direct_gap_at": "Γ", "sizes_of_the_largest_moments_within_atomic_spheres_μB": {"Fe": 4.1}}, "structure": {"cell": {"a": 13.671, "b": 6.713, "c": 9.796, "beta": 127.26}, "sites": [["Fe", "4a", 0, 0.2339, 0], ["As", "4a", 0.132, 0.105, 0.8184], ["As", "4a", 0.2386, 0.454, 0.724], ["As", "4a", 0.3665, 0.0793, 0.6778], ["O", "4a", 0.0164, 0.1055, 0.829], ["O", "4a", 0.1256, 0.0507, 0.1839], ["O", "4a", 0.1426, 0.345, 0.7632], ["O", "4a", 0.1506, 0.3857, 0.0702], ["O", "4a", 0.2601, 0.2688, 0.6186], ["O", "4a", 0.2785, 0.0911, 0.0129], ["O", "4a", 0.3644, 0.4708, 0.4084], ["O", "4a", 0.4031, 0.029, 0.3538], ["O", "4a", 0.4758, 0.1673, 0.6714]], "relaxed_in": "r²SCAN+U (U = 2.5 eV on Fe)", "starting_structure": "a calculated one from the Alexandria database"}, "ground_state": {"method": "r²SCAN+U", "program": "dft", "energy_above_hull_meV_per_atom": 23, "band_gap_eV": 3.04, "magnetic_order": "antiferromagnetic"}, "run_times": {"this_property": ["HSE06 single point with band energies (26 atoms, 18 k-points, bands at 6 k-points, spin-polarised): 81 s on 16 vCPUs (AMD EPYC)."]}}